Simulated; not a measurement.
{"formula": "RbBF4", "space_group": "Pnma", "property": "lattice thermal conductivity", "of": {"temperature_K": 300}, "method": {"name": "the phonons' Boltzmann equation with three-phonon, four-phonon and isotope scattering, and wave-like tunnelling between branches, on forces from r²SCAN", "program": "Our DFT code, phono3py 4.13 and FourPhonon 1.3, with our own scripts for the force constants", "known_error": "In our tests near 300 K, some in PBEsol, crystals that were too anharmonic for this method or had imaginary modes came out at 0.3 to 4 times the measured value."}, "notes": ["An element's sites are numbered in the order in which the structure lists them.", "Wavevectors q are in the reciprocal axes of the conventional cell.", "The remaining notes are on the crystal's structure and ground state.", "The gap of a halide in r²SCAN is typically 25 to 35% too narrow, by our tests."], "caution": "Some of these results are doubtful; see the notes after them.", "structure": {"cell": {"a": 9.089, "b": 5.514, "c": 7.246}, "sites": [["Rb", "4c", 0.1858, 0.25, 0.1601], ["B", "4c", 0.0617, 0.25, 0.6934], ["F", "4c", 0.173, 0.25, 0.5599], ["F", "4c", 0.4228, 0.25, 0.8882], ["F", "8d", 0.0772, 0.0428, 0.8057]], "relaxed_in": "r²SCAN", "starting_structure": "a calculated one from the Materials Project"}, "values": {"conductivity_W_per_m_K": null}, "ground_state": {"method": "r²SCAN", "program": "our DFT code", "energy_above_hull_meV_per_atom": 0, "magnetic_order": "none"}, "notes_on_the_results": {"notes": ["The conductivity isn't settled, since the calculation gives its phonons a mean width of 52.8% of their frequencies, counting none as over 100%, which is too wide for the method, whose limit is 8%. That width may be the method's error, since the crystal has stiff bonds, with phonons up to 1169 cm⁻¹, and where such bonds swing, as in a molecular ion, this method can overstate four-phonon scattering. Without four-phonon scattering, whose calculated rates are unsure once they are so high, the mean width would be 6.7%. The fitted force constants give no imaginary phonon.", "The solution itself came to 0.65 W/(m K), as a mean over directions. That and the figures below may be far off, and count as no values. In our tests, crystals that were too anharmonic mostly came out at 0.4 to 0.9 times their measured conductivities, but CuI at 4 times. The force constants were fitted to the forces in 58 randomly displaced supercells, with Born charges found by perturbation theory in our DFT code with r²SCAN.", "By direction, the solution came to 0.80 W/(m K) along a, 0.56 along b and 0.59 along c.", "The heat capacity is 1.99 MJ/(m³ K). In displacements as large as classical thermal motion's, the cubic forces are 16% of the harmonic ones. The strongest bonds set that figure, which says little of a loosely held atom. Over all the modes, most of which carry little heat, the phonons' widths are on average 52.8% of their frequencies, and would be 6.7% without four-phonon scattering. Four-phonon collisions make 83% of the scattering of those that carry the heat.", "Half of the heat is carried by phonons below 46 cm⁻¹, and nine tenths below 357, in a spectrum that reaches 1169 and whose widest gap runs from 769 to 1016. Half is carried by free paths of over 0.23 nm, in modes that hold 4.6% of the heat capacity. Half is carried by phonons that are faster than 1.2 km/s, and half by those that live longer than 0.22 ps. These medians follow whichever modes still carry the heat, so more scattering can raise them.", "By frequency, in steps of 100 cm⁻¹ from zero, the shares of the heat are 73, 14, 0, 8, 0 and 2%, with 4% above 600. By branch, counted from the lowest at each wavevector, the first 6 carry 20, 14, 13, 2, 1 and 1%, and the other 66 together 49%.", "These are the 8 modes with the largest shares of the heat on this mesh of 245 wavevectors, each with its number of equivalent wavevectors, its frequency, speed and lifetime, and their joint share: branch 1 at q = (1/5, 0, 0), ×2, 12 cm⁻¹, 1.7 km/s, 3.2 ps, 4.7%; branch 3 at q = (1/5, 0, 0), ×2, 24 cm⁻¹, 3.1 km/s, 0.85 ps, 4.3%; branch 2 at q = (0, 0, 1/7), ×2, 12 cm⁻¹, 1.7 km/s, 3.3 ps, 4.2%; branch 3 at q = (0, 1/7, 0), ×2, 25 cm⁻¹, 2.6 km/s, 0.56 ps, 2.4%; branch 3 at q = (1/5, 1/7, 0), ×4, 36 cm⁻¹, 2.8 km/s, 0.27 ps, 2.0%; branch 1 at q = (1/5, 1/7, 1/7), ×8, 17 cm⁻¹, 1.5 km/s, 0.52 ps, 1.8%; branch 2 at q = (1/5, 0, 0), ×2, 13 cm⁻¹, 1.7 km/s, 1.1 ps, 1.7%; branch 1 at q = (1/5, 0, 1/7), ×4, 15 cm⁻¹, 1.6 km/s, 0.73 ps, 1.5%. The modes nearest Γ also stand for the longer waves that the mesh misses, so their shares, and those of the lowest frequencies, depend on the mesh. The four-phonon rates are sampled at random, so the lifetime and share of a mode that is scattered mostly that way can be far off.", "It would be the same with one isotope of each element, and the same by relaxation times, which treat every collision as resisting the flow. Tunnelling between modes gives 95% of it, or 0.62 W/(m K), which is left out of the shares of the heat above. In grains of 100 nm, whose walls scatter every phonon, it is 0.65 W/(m K), or 100% as much. That includes 0.62 W/(m K) of tunnelling, which was calculated again with the walls' scattering added to the modes' widths. Of the heat in those grains, tunnelling aside, half is carried below 48 cm⁻¹ and nine tenths below 357, and the lowest three branches carry 46%. With tunnelling, the conductivity within such a grain is 0.80 W/(m K) along a, 0.56 along b and 0.59 along c. Tunnelling isn't calculated again for the mean value with one isotope of each element, but is held at 0.62 W/(m K). No value is given without four-phonon scattering, since it came out over three times as high or unphysical, as can happen where a mode has almost no three-phonon decay on the mesh.", "By the fitted force constants, the lowest optical mode at Γ is 33 cm⁻¹, with 82% of its kinetic energy on F (46% on F2 and 31% on F1) and 12% on Rb; and the lowest mode of the waves that double the cell, at q = (0, 0, 1/2), is 22 cm⁻¹, moving the atoms mostly along b, with 49% of its kinetic energy on F (21% on F3 and 20% on F2) and 46% on Rb. Under 40 cm⁻¹ the fit can be off by tens of cm⁻¹, and can hide a weak instability. A mode can be low because its atoms are heavy, so these shares needn't show which atom is held most loosely.", "At 300 K its phonons are strongly damped. Heat then also shifts their frequencies, which is left out, and can change the value by a third or more. The widths and the four-phonon share may be too high, and the conductivity too low, since the crystal has stiff bonds, with phonons up to 1169 cm⁻¹, and where such bonds swing, as in a molecular ion, this method can overstate four-phonon scattering.", "A separate calculation of its harmonic spectrum, by frozen waves, found no imaginary mode at its own wavevectors.", "The remaining notes are on the crystal's structure and ground state.", "Only estimates put some other structures of this formula higher, so one may still be lower. They rest partly on a stored DFT result in ABINIT's r²SCAN, shifted by a fit to the scale of our DFT code's r²SCAN, and partly on a structure that a learned potential relaxed, and DFT didn't."]}, "run_times": {"this_property": ["Drawing of randomly displaced supercells: 2 s on 4 vCPUs (AMD EPYC).", "Our DFT code, r²SCAN single point, 62 runs: from 7 s (120 atoms, 2 k-points) to 30 s (120 atoms, 6 k-points) on 16 vCPUs (AMD EPYC), summing to 14 min.", "Our DFT code, r²SCAN DFPT permittivity and Born charges with their ground state (24 atoms, 36 k-points, further k-points of its own for the field's response): 15 s on 16 vCPUs (AMD EPYC).", "phono3py and FourPhonon, phonon Boltzmann transport with three-phonon scattering and randomly sampled four-phonon processes, after a fit of force constants to given forces (24 atoms, 245 three-phonon q-points): 7.5 min on 16 vCPUs (Intel Xeon).", "Together these used 5.8 vCPU-hours."]}}